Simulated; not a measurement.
{"material": "amorphous C₅₄H₂₅Si₂₁ at 2.129 g/cm³", "family": "covalent amorphous films", "design": {"base": "C", "second": "Si", "second_percent": 21, "third": "H", "third_percent": 25, "fourth": null, "fourth_percent": 0, "packing": 84}, "nominal_atomic_percent": {"C": 54.0, "H": 25.0, "Si": 21.0}, "method": "One cell of this glass, which learned potentials quenched from the melt and DFT then relaxed. One cell's values scatter about the glass's. Springs hindered gas molecules from forming while it was hot, and where there is Si they also hinder any O from bonding to C or H. The density is an input. So fast a quench leaves far more dangling bonds than a real film has, and the composition may really crystallise or unmix. VASP then calculated the cells in r²SCAN+rVV10 at one k-point, without spin. A cell counts as relaxed if no force is over 0.15 eV/Å. A learned potential proposes how the ions follow a strain or a field, and directions in which it slides are pinned. That can leave one cell's modulus a fifth too high. The moduli are Voigt's averages, an upper bound. Neighbours are counted within 0.4 Å of the sum of their covalent radii but not across four-membered rings, and their means are over the atoms other than hydrogen. The mean bond length averages each kind of bond's median, and leaves out bonds to hydrogen. The formation energy is from the elements' crystals and molecules, whose runs had their own cutoff and k-meshes, with no correction. The electrons' responses are plain r²SCAN's. The spectrum is of independent electrons on a finer mesh, with the empty bands raised by HSE06's shift. The index is at 633 nm, from ε∞ in a finite field, with that spectrum's dispersion. A defect's absorption can pull a cell's index below √ε∞.", "check_against_measurements": {"summary": "Against measurements on deposited films, at their measured densities, this method's mean error, and its root-mean-square error in a change, were: Young's modulus 15% high and 31% (9 cases, and 4 with no value); index 31% high and 76% (10 cases, and 7 with no value); dielectric constant κ 4% low and 23% (13 cases, and 1 with no value). Over amorphous materials of all sorts, they were 1% high and 2% for 50 bond lengths, and 1% high and 13% for 53 coordination numbers. The index did no better than predicting no change. No formation energy or thermal conductivity was compared.", "properties": {"Young's modulus": {"bar": "missed, with an error in a change of 31%, against a bar of 22% and 143% for predicting no change", "least_change_taken_as_resolved": "37%"}, "dielectric constant κ": {"bar": "missed, with an error in a change of 23%, against a bar of 15% and 40% for predicting no change", "least_change_taken_as_resolved": "27%"}, "mean bond length": {"bar": "missed, with an error in a change of 2.7% among films, against a bar of 2% and 22% for predicting no change", "least_change_taken_as_resolved": "4%"}, "mean coordination number": {"bar": "missed, with an error in a change of 13% (15% among films), against a bar of 10% and 69% for predicting no change", "least_change_taken_as_resolved": "17%"}}, "failed": {"refractive index": "an error in a change of 76%, against a bar of 3.5% and 18% for predicting no change"}}, "atoms_in_the_cell": {"C": 65, "H": 30, "Si": 25}, "density_g_per_cm3": 2.129, "youngs_modulus_gpa": 144.955, "mean_coordination": 3.578, "mean_bond_length_angstrom": 1.748, "formation_energy_ev_per_atom": 0.265, "pressure_gpa": 1.278, "bulk_modulus_gpa": 93.215, "shear_modulus_gpa": 58.411, "hse06_gap_between_levels_at_gamma_ev": 0.339, "failures": ["It gave no response to a field. Its gap in r²SCAN is under 0.25 eV, which is too narrow for a finite field."], "structure_from_the_learned_potential": {"cubic_cell_side_angstrom": 10.568, "positions_angstrom": {"C": [[6.794, 10.196, 3.468], [5.691, 7.408, 5.972], [8.486, 4.995, 5.185], [2.646, 7.23, 2.63], [9.51, 4.525, 0.548], [4.128, 1.569, 1.158], [7.618, 10.513, 5.871], [9.968, 8.455, 0.463], [4.883, 9.669, 5.087], [4.57, 3.406, 2.802], [10.174, 5.006, 3.359], [3.935, 4.308, 0.003], [6.984, 6.853, 5.975], [9.963, 5.58, 8.539], [3.33, 6.412, 1.619], [4.88, 6.369, 1.699], [2.696, 9.021, 4.276], [2.677, 9.417, 9.107], [9.848, 9.349, 5.721], [9.948, 7.123, 4.725], [9.238, 1.557, 1.13], [9.661, 6.902, 8.996], [5.522, 7.252, 2.733], [5.789, 8.863, 5.894], [0.711, 5.701, 2.492], [0.211, 2.727, 9.164], [2.696, 8.359, 8.022], [4.77, 8.375, 3.175], [3.112, 3.665, 3.266], [4.588, 6.599, 5.837], [9.698, 1.049, 6.606], [7.957, 7.943, 6.263], [4.173, 2.428, 6.045], [9.178, 9.656, 0.281], [10.159, 7.317, 10.272], [4.762, 2.032, 2.247], [7.1, 9.17, 6.056], [7.191, 2.011, 4.441], [3.052, 1.881, 8.933], [1.345, 6.87, 3.082], [9.104, 10.484, 6.122], [3.03, 1.737, 5.848], [5.332, 9.687, 3.649], [7.191, 0.575, 4.584], [9.283, 8.079, 5.543], [3.468, 9.831, 5.135], [6.863, 7.126, 2.97], [7.239, 5.493, 5.722], [0.66, 9.585, 5.486], [6.081, 4.637, 5.778], [7.693, 6.493, 1.937], [1.336, 8.716, 4.6], [4.819, 5.242, 5.788], [4.091, 0.159, 0.687], [9.515, 5.752, 4.523], [1.582, 3.01, 1.156], [0.592, 1.15, 6.749], [1.3, 0.083, 6.059], [1.315, 10.155, 9.273], [3.373, 8.235, 3.307], [9.618, 0.146, 1.046], [1.936, 4.09, 7.147], [2.777, 0.228, 6.017], [8.777, 2.182, 6.877], [0.674, 7.574, 4.116]], "H": [[4.946, 10.128, 1.012], [5.245, 3.588, 3.636], [2.089, 0.892, 3.077], [6.624, 8.417, 0.276], [8.527, 7.19, 1.748], [6.447, 4.059, 0.941], [3.67, 7.877, 7.98], [3.587, 6.998, 5.784], [3.201, 0.077, 7.03], [10.466, 10.473, 1.692], [10.557, 8.471, 1.378], [3.192, 10.227, 1.076], [3.111, 4.085, 4.264], [1.112, 10.244, 10.342], [8.683, 1.25, 9.265], [2.843, 8.86, 10.038], [8.249, 1.768, 0.712], [4.692, 10.423, 3.173], [7.335, 7.682, 3.758], [6.881, 0.122, 2.498], [1.965, 7.579, 8.257], [7.519, 9.386, 3.461], [2.456, 8.722, 7.034], [2.117, 5.025, 6.615], [5.403, 1.392, 2.822], [7.769, 3.817, 2.631], [0.501, 9.546, 8.873], [6.995, 2.321, 3.42], [3.959, 4.605, 5.709], [9.21, 1.828, 2.193]], "Si": [[7.053, 1.313, 7.153], [4.011, 0.239, 9.348], [3.105, 2.675, 0.081], [8.554, 4.641, 9.461], [0.069, 3.24, 4.096], [8.67, 4.868, 2.156], [4.491, 5.034, 8.923], [6.67, 5.955, 9.008], [9.007, 2.56, 8.636], [8.122, 7.715, 8.267], [10.467, 2.902, 0.421], [2.786, 5.862, 10.408], [5.111, 4.506, 1.392], [0.345, 5.791, 0.504], [1.407, 2.723, 5.969], [5.924, 2.752, 5.791], [8.646, 3.089, 5.206], [2.193, 4.664, 2.006], [0.682, 4.376, 8.457], [6.417, 6.831, 0.546], [3.567, 3.238, 7.679], [1.288, 1.332, 8.578], [1.804, 2.332, 2.876], [6.304, 0.766, 9.25], [7.682, 9.556, 9.716]]}}, "structure_relaxed_by_dft": {"cubic_cell_side_angstrom": 10.568, "positions_angstrom": {"C": [[6.802, 10.199, 3.496], [5.682, 7.436, 5.939], [8.518, 5.007, 5.206], [2.687, 7.203, 2.654], [9.512, 4.494, 0.573], [4.109, 1.535, 1.171], [7.602, 10.535, 5.91], [9.978, 8.433, 0.482], [4.904, 9.786, 5.121], [4.576, 3.385, 2.795], [10.215, 5.008, 3.384], [3.928, 4.288, 0.017], [6.983, 6.875, 5.934], [9.928, 5.548, 8.549], [3.366, 6.422, 1.616], [4.915, 6.388, 1.674], [2.716, 9.064, 4.236], [2.657, 9.392, 9.081], [9.834, 9.384, 5.669], [9.986, 7.14, 4.725], [9.227, 1.547, 1.166], [9.623, 6.924, 8.968], [5.566, 7.27, 2.715], [5.773, 8.89, 5.917], [0.722, 5.696, 2.476], [0.184, 2.709, 9.174], [2.654, 8.351, 7.975], [4.804, 8.357, 3.193], [3.114, 3.678, 3.231], [4.578, 6.605, 5.814], [9.688, 1.066, 6.625], [7.957, 7.962, 6.228], [4.17, 2.468, 6.026], [9.197, 9.643, 0.313], [10.135, 7.304, 10.25], [4.764, 2.008, 2.246], [7.089, 9.187, 6.086], [7.192, 2.024, 4.465], [3.034, 1.858, 8.934], [1.385, 6.858, 3.084], [9.096, 10.511, 6.116], [3.019, 1.787, 5.849], [5.35, 9.68, 3.674], [7.165, 0.583, 4.621], [9.28, 8.113, 5.508], [3.467, 9.872, 5.129], [6.913, 7.14, 2.942], [7.244, 5.508, 5.713], [0.651, 9.632, 5.421], [6.094, 4.643, 5.779], [7.744, 6.482, 1.913], [1.355, 8.756, 4.558], [4.821, 5.252, 5.777], [4.048, 0.131, 0.682], [9.546, 5.765, 4.534], [1.565, 2.946, 1.154], [0.582, 1.163, 6.757], [1.285, 0.117, 6.033], [1.293, 10.13, 9.28], [3.416, 8.223, 3.321], [9.629, 0.138, 1.079], [1.925, 4.109, 7.176], [2.764, 0.243, 6.003], [8.758, 2.196, 6.915], [0.702, 7.574, 4.113]], "H": [[4.861, 10.046, 1.026], [5.234, 3.555, 3.649], [2.08, 0.855, 3.138], [6.679, 8.433, 0.257], [8.585, 7.176, 1.687], [6.478, 4.096, 0.917], [3.619, 7.838, 7.939], [3.568, 6.993, 5.741], [3.176, 0.122, 7.025], [10.48, 10.468, 1.733], [0.025, 8.439, 1.388], [3.108, 10.242, 1.04], [3.093, 4.171, 4.202], [1.105, 10.215, 10.354], [8.685, 1.206, 9.29], [2.831, 8.815, 10.005], [8.229, 1.757, 0.759], [4.737, 10.41, 3.14], [7.391, 7.692, 3.734], [6.91, 0.112, 2.516], [1.888, 7.591, 8.182], [7.556, 9.41, 3.524], [2.445, 8.739, 6.984], [2.115, 5.047, 6.641], [5.438, 1.376, 2.803], [7.801, 3.815, 2.689], [0.471, 9.524, 8.881], [6.978, 2.334, 3.444], [3.967, 4.6, 5.709], [9.217, 1.836, 2.232]], "Si": [[7.039, 1.316, 7.195], [4.0, 0.208, 9.333], [3.087, 2.646, 0.089], [8.553, 4.634, 9.494], [0.096, 3.238, 4.099], [8.705, 4.863, 2.179], [4.482, 5.008, 8.928], [6.683, 5.953, 8.99], [8.965, 2.541, 8.686], [8.11, 7.726, 8.243], [10.452, 2.878, 0.435], [2.782, 5.877, 10.439], [5.135, 4.507, 1.396], [0.317, 5.805, 0.522], [1.399, 2.752, 5.999], [5.936, 2.753, 5.809], [8.666, 3.09, 5.236], [2.205, 4.653, 1.916], [0.607, 4.345, 8.407], [6.441, 6.816, 0.538], [3.535, 3.223, 7.689], [1.261, 1.316, 8.597], [1.839, 2.298, 2.877], [6.282, 0.778, 9.275], [7.701, 9.547, 9.726]]}}, "run_times": ["melt and quenches on learned NEPs in LAMMPS, and an anneal on PET-MAD-S 1.6, 6 runs (119 to 121 atoms): 3,969 to 8,143 s each on 4 vCPUs (AMD EPYC, Intel Xeon).", "r²SCAN+rVV10 relaxation in VASP, 4 runs (119 to 120 atoms): 589 to 1,353 s each on 16 vCPUs (AMD EPYC).", "r²SCAN response to a field in VASP, with no result: 86 s on 16 vCPUs (AMD EPYC).", "r²SCAN+rVV10 elastic constants in VASP, 4 runs (119 to 120 atoms): 676 to 1,353 s each on 16 vCPUs (AMD EPYC, Intel Xeon).", "HSE06 levels in VASP, 2 runs (119 to 120 atoms): 63 to 155 s each on 16 vCPUs (AMD EPYC, Intel Xeon).", "r²SCAN optical spectrum in VASP, 2 runs (119 to 120 atoms): 395 to 513 s each on 16 vCPUs (AMD EPYC).", "r²SCAN response to a field in VASP (119 atoms): 2,226 s on 16 vCPUs (AMD EPYC).", "r²SCAN response to a field in VASP (again, by damped steps, as the Born charges had missed their sum rule) (119 atoms): 6,524 s on 16 vCPUs (AMD EPYC).", "r²SCAN+rVV10 force constants in VASP (119 atoms): 693 s on 16 vCPUs (AMD EPYC)."]}